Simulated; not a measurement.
{"formula": "C13H15Cl2NO2", "space_group": "P-1", "property": "band gap", "method": {"name": "HSE06, without phonons or spin–orbit coupling, but for the values that name the coupling", "program": "dft", "known_error": ""}, "notes": ["Coordinates of k are in the reciprocal axes of the conventional cell."], "caution": "The crystal's structure or ground state is in some doubt; see the notes after the results.", "structure": {"cell": {"a": 7.443, "b": 9.094, "c": 10.233, "alpha": 101.29, "beta": 97.43, "gamma": 100.67}, "sites": [["C", "2i", 0.1373, 0.1206, 0.3487], ["C", "2i", 0.1183, 0.3565, 0.2926], ["C", "2i", 0.1798, 0.0638, 0.2253], ["C", "2i", 0.1587, 0.3046, 0.1665], ["C", "2i", 0.1928, 0.1563, 0.1296], ["C", "2i", 0.234, 0.1039, -0.0034], ["C", "2i", 0.2645, 0.9623, 0.952], ["C", "2i", 0.3019, 0.8999, 0.8197], ["C", "2i", 0.3226, 0.7471, 0.7916], ["C", "2i", 0.3154, 0.9823, 0.7176], ["C", "2i", 0.3627, 0.6791, 0.6684], ["C", "2i", 0.3519, 0.9147, 0.5935], ["C", "2i", 0.3799, 0.7653, 0.5709], ["H", "2i", 0.1373, 0.671, 0.167], ["H", "2i", 0.0822, 0.3008, 0.4772], ["H", "2i", 0.1208, 0.0547, 0.4252], ["H", "2i", 0.088, 0.4688, 0.3246], ["H", "2i", 0.1988, 0.9468, 0.2032], ["H", "2i", 0.1605, 0.3793, 0.0958], ["H", "2i", 0.3312, 0.6541, 0.1333], ["H", "2i", 0.2589, 0.8822, 0.0183], ["H", "2i", 0.2369, 0.1854, 0.9318], ["H", "2i", 0.303, 0.6821, 0.869], ["H", "2i", 0.2948, 0.099, 0.7337], ["H", "2i", 0.381, 0.5619, 0.6484], ["H", "2i", 0.3609, 0.9773, 0.5142], ["H", "2i", 0.3185, 0.3819, 0.8058], ["H", "2i", 0.5415, 0.482, 0.0938], ["O", "2i", 0.2117, 0.6702, 0.0955], ["O", "2i", 0.5584, 0.5892, 0.1364], ["N", "2i", 0.1106, 0.265, 0.3808], ["Cl", "2i", 0.0558, 0.2962, 0.6784], ["Cl", "2i", 0.4438, 0.6887, 0.4195]], "relaxed_in": "r²SCAN+rVV10", "starting_structure": "a measured one from the Crystallography Open Database"}, "values": {"band_gap_eV": 2.61, "gap_type": "direct", "valence_top_at": "zone-boundary point k = (0.5, 0, 0)", "conduction_bottom_at": "zone-boundary point k = (0.5, 0, 0)", "least_direct_gap_eV": 2.61, "band_gap_with_spin_orbit_eV": 2.61}, "ground_state": {"method": "r²SCAN+rVV10", "program": "dft", "energy_above_hull_meV_per_atom": 182, "band_gap_eV": 2.01, "magnetic_order": "none"}, "notes_on_the_results": {"notes": ["The valence bands are as high at the zone-boundary point k = (0.5, −0.5, 0.5), to within 0.01 eV.", "Spin–orbit coupling doesn't change the gap in r²SCAN on this structure, and so is taken not to change HSE06's.", "The remaining notes are on the crystal's structure and ground state.", "The crystal's relaxation moved far from the starting structure.", "Its volume ends 7% smaller than in the measured structure from which it began. The calculation leaves out thermal and zero-point expansion.", "Started from a learned potential's guess instead, DFT relaxes the crystal into another form, with space group P-1 and 10.12 Å³ per atom, which is 5 meV per atom lower."]}, "run_times": {"this_property": ["HSE06 single point with band energies (66 atoms, 18 k-points, bands at 6 k-points): 41 s on 32 vCPUs (Intel Xeon).", "r²SCAN single point, 2 runs (66 atoms): 10 s (18 k-points) and 25 s (60 k-points) on 16 vCPUs (Intel Xeon).", "r²SCAN single point with band energies, 2 runs (66 atoms, 18 k-points): 16 s (bands at 32 k-points) and 21 s (bands at 66 k-points) on 16 vCPUs.", "r²SCAN+SOC single point with band energies (66 atoms, 18 k-points, with a search for the band edges over many further k-points): 50 s on 16 vCPUs (Intel Xeon).", "Together these used 54 vCPU-minutes.", "Of these, the runs added for a study of the band edges with spin–orbit coupling (methods run: r²SCAN, r²SCAN+SOC) used 33 vCPU-minutes.", "A calculation may also rest on runs that weren't added for it."]}}